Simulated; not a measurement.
{"title": "Diffusion of Ir through CsCl-type RuSi, by Ru vacancies", "series": ["Guests in CsCl-type RuSi, on the Ru site", "Ir in silicides, on a metal's site"], "method": "Plane-wave PAW DFT in our DFT code, in a neutral periodic cell of the ideal crystal, of fixed size, at 0 K, with no zero-point energy or spin–orbit coupling. The learned potential PET-OMat-S 1.0 proposed starting structures, and gives none of the values. r²SCAN relaxed them with quicker settings: a 2×2×2 k-mesh, a smearing of 0.2 eV, coarser grids, larger cores for a host's late metals, and plane waves that fade out around 390 eV. r²SCAN's energies are single points at those structures, on a 6×6×6 mesh (interpolated from a coarser one) with that cutoff at 570 eV and a search for lower electronic and magnetic states, and are extrapolated from a smearing of 0.1 eV to none. PBEsol, RPBE and optB86b-vdW gave single points on the coarse mesh, with spin only where r²SCAN has moments and with those structures stretched to each one's own lattice, and take r²SCAN's correction for the mesh.", "search": "The potential found 5 forms and tried 33 paths between them. r²SCAN then made 6 relaxations, screened the saddles that could matter by single points, and made 3 climbing-image elastic bands, from bent starts. No saddle's vibrations were calculated. The search allows one vacancy, within 5.3 Å of the guest, and at most one host atom on a wrong site, so it leaves out clusters of vacancies. This is diffusion through the perfect lattice, while in a real film grain boundaries are often much faster.", "definitions": "The migration barrier is the highest saddle of the lowest path found on which the guest can travel without end, over the defect's lowest form. The pair has to travel as a whole, so the vacancy must also get round the guest, or leave it and come back. A binding energy is positive where the two attract. The activation energies are the highest saddle over the lone guest on its site, with and without the cost of making the vacancy, and hold at low temperature while few guests are paired. But where a vacancy costs less than the binding energy, most guests on these sites are paired in equilibrium, so the one with equilibrium vacancies counts from the pair, and equals the migration barrier. Clusters aren't allowed for. A guest that prefers another sort of site has to pay that difference too. A removed host atom goes to a reservoir at either of two limits. Each is where the host meets that pure element (hexagonal close-packed Ru; diamond-cubic Si) or, if that comes first, where the other element's vacancies cost nothing. Each method has its own limits, which are named as in r²SCAN. These are outer bounds, which ignore antisites, the host's other compounds and any that the guest would form. A relaxation volume is by how much the defect would swell a free crystal, and directions are on the conventional cell's three axes.", "known_errors": "Against measurements, the main method's activation energies with equilibrium vacancies, taken at a pure element's chemical potential or midway between the two and not at these records' narrower limits, were 51% off on average (2.25 eV, and at worst 101% too high, for Mo in MoSi₂) for 10 cases in TiC, ZrC, NbC, NiAl, MoSi₂, TiSi₂, CoSi₂ and TiN, and 9 were too high. That misses our mark for the values. The other functionals erred alike. The cell's size and the search's limits explain a part. The rest, which wasn't tested, is probably that real samples are off stoichiometry, and diffuse by clusters of defects or along boundaries. So diffusion in a real film may be many decades faster. The barrier wasn't checked apart from the other terms. In tests, a final mesh 1.6 times as dense moved 9 barriers by 0.01 eV on average (0.4% of their size, and 0.03 eV at most), and 21 vacancies' formation energies by 0.03 eV on average (1.4% of their size, and 0.13 eV at most). Cells of twice the size moved 14 barriers by 0.09 eV on average (3.0% of their size, and 0.39 eV at most), and 12 vacancies' formation energies by 0.07 eV on average (2.3% of their size, and 0.29 eV at most). VASP in our DFT code's place moved 7 barriers by 0.01 eV on average (0.3% of their size, and 0.02 eV at most), and 4 vacancies' formation energies by 0.01 eV on average (0.3% of their size, and 0.02 eV at most). The search can miss a lower path or form. Of 53 routes that a test searched again, twice as hard and with other potentials, 4 ended with a saddle or a resting form over 0.1 eV lower, and 2 with one that much higher, by up to 23% of the barrier. Binding energies are less sure in proportion. The denser mesh moved 7 of them by 0.03 eV on average (9% of their size, and 0.06 eV at most), and the larger cells moved 10 by 0.04 eV (10%, and 0.14 eV at most).", "doubts": ["Some of these results are doubtful; see the notes after them."], "host": {"name": "CsCl-type RuSi", "structure": "CsCl type", "space_group": "Pm-3m (221)", "r²SCAN lattice constants, Å": [2.914, 2.914, 2.914], "r²SCAN bulk modulus, GPa": 279, "supercell": "108 sites, at least 12.36 Å from their images", "formation energy, eV per atom": {"r²SCAN": -0.65, "PBEsol": -0.71, "RPBE": -0.6, "optB86b-vdW": -0.59}, "r²SCAN mean Bader charges, e": {"Ru": -0.78, "Si": 0.78}, "r²SCAN chemical potentials, in eV from the pure elements'": {"Si-rich": {"Ru": -1.3, "Si": 0.0}}}, "values": {"migration barrier, eV": {"r²SCAN": 4.16, "PBEsol": 4.09, "RPBE": 3.71, "optB86b-vdW": 3.86}, "vacancy's formation energy, eV": {"against pure Ru": {"r²SCAN": 1.98, "PBEsol": 2.03, "RPBE": 1.86, "optB86b-vdW": 1.89}, "Ru-rich (where Si vacancies cost nothing)": {"PBEsol": 1.52, "RPBE": 1.13, "optB86b-vdW": 1.31}, "Si-rich": {"r²SCAN": 0.68, "PBEsol": 0.6, "RPBE": 0.66, "optB86b-vdW": 0.71}}, "activation energy with equilibrium vacancies, eV": {"Ru-rich (where Si vacancies cost nothing)": {"r²SCAN": 4.85, "PBEsol": 5.39, "RPBE": 4.63, "optB86b-vdW": 4.96}, "Si-rich": {"r²SCAN": 4.58, "PBEsol": 4.47, "RPBE": 4.16, "optB86b-vdW": 4.36}}, "binding energy of the lowest pair, eV": {"r²SCAN": 0.26, "PBEsol": 0.22, "RPBE": 0.22, "optB86b-vdW": 0.22}, "activation energy at a fixed concentration of vacancies, eV": {"r²SCAN": 3.9, "PBEsol": 3.87, "RPBE": 3.5, "optB86b-vdW": 3.65}, "r²SCAN binding energy of a pair 5.05 Å apart, partly with the quicker settings, eV": 0.15, "the path's highest hop that moves the guest": {"in which": "the guest moves 2.88 Å", "its top over the lowest pair, eV": {"r²SCAN": 3.93, "PBEsol": 3.89, "RPBE": 3.5, "optB86b-vdW": 3.62}}, "directions": "That barrier is for travel in all three dimensions."}, "rates": {"about": "Each is log₁₀ of a rate in s⁻¹, as ν exp(−E/kT) with that functional's energy. ν is 4.7 THz, the frequency in a sine-shaped well of the limiting hop's r²SCAN height, length and mass. That leaves out the entropy and the number of equivalent hops, which can add two or more decades, and an error of 0.1 eV is 0.75 decades at 400 °C.", "one pair's passages over the highest saddle": {"100 °C": {"r²SCAN": -43.5, "PBEsol": -42.6, "RPBE": -37.5, "optB86b-vdW": -39.5}, "400 °C": {"r²SCAN": -18.5, "PBEsol": -18.0, "RPBE": -15.1, "optB86b-vdW": -16.2}, "800 °C": {"r²SCAN": -6.9, "PBEsol": -6.5, "RPBE": -4.8, "optB86b-vdW": -5.5}}}, "the lowest form, in r²SCAN": {"form": "The guest is on a site of Ru, 0.02 Å from its centre. Empty site: Ru (2.9 Å from the guest).", "guest's nearest atoms' distances, Å": {"Si": [2.5, 2.5, 2.51, 2.51, 2.56, 2.57, 2.57, 2.57], "Ru": [2.9, 2.9, 2.9, 2.9, 2.92]}, "guest's Bader charge, e": -1.58, "guest's Bader volume, Å³": 18.7, "guest's moment, μB": 0.0, "relaxation volume, Å³": -4.2, "atoms around the guest (x y z from it, Å)": "Si -1.40 1.40 1.53; Si -1.40 -1.40 1.53; Si 1.41 1.40 1.53; Si 1.41 -1.41 1.53; Si -1.48 1.48 -1.49; Si -1.48 -1.48 -1.49; Si 1.48 1.48 -1.49; Si 1.48 -1.48 -1.49; Ru 0.00 2.90 -0.02; Ru 0.00 -2.90 -0.02; Ru -2.90 0.00 -0.02; Ru 2.90 0.00 -0.02; Ru 0.00 0.00 -2.92"}, "the highest saddle, in r²SCAN": {"on a hop in which": "an atom of Ru moves 2.89 Å", "that atom's nearest atoms' distances, Å": {"Si": [2.19, 2.19, 2.38, 2.39]}, "guest's nearest atoms' distances, Å": {"Si": [2.5, 2.5, 2.53, 2.53, 2.53, 2.53, 2.54, 2.54], "Ru": [2.87, 2.87, 2.88, 2.88, 3.0]}, "guest's Bader charge, e": -1.54, "guest's Bader volume, Å³": 18.3, "guest's moment, μB": 0.0, "relaxation volume, Å³": 3.7, "atoms around the guest (x y z from it, Å)": "Si -1.48 -1.40 -1.45; Si 1.48 -1.40 -1.45; Si -1.39 1.46 1.52; Si 1.39 1.46 1.52; Si 1.39 1.61 -1.37; Si -1.39 1.61 -1.37; Si -1.46 -1.41 1.52; Si 1.46 -1.41 1.52; Ru 0.00 0.08 -2.87; Ru 0.00 -2.87 0.04; Ru 2.88 0.11 0.05; Ru -2.88 0.11 0.05; Ru 0.00 0.00 3.00"}, "path": {"about": "Energies here are r²SCAN's with the quicker settings, over form A, which is the lowest with the final ones. These hops can be repeated without end, and each round advances the guest by 2.06 Å along [0 1 1] on average.", "forms": {"A": {"energy, eV": 0.0, "form": "The guest is on a site of Ru, 0.02 Å from its centre. Empty site: Ru (2.9 Å from the guest)."}, "B": {"energy, eV": 0.16, "form": "The guest is on a site of Ru, 0.01 Å from its centre. Empty site: Ru (4.1 Å from the guest)."}}, "hops": [{"from": "A", "to": "B", "in which": "an atom of Ru moves 2.89 Å", "top, eV": 3.9}, {"from": "B", "to": "A", "in which": "an atom of Ru moves 2.89 Å", "top, eV": 3.9}, {"from": "A", "to": "A", "in which": "the guest moves 2.88 Å", "top, eV": 3.62}]}, "notes_on_the_results": {"doubts": ["A host atom's hop limits the path, and atoms can take wrong sites well under its top. Cycles with two host atoms on wrong sites weren't tried, so the barrier is an upper bound."]}, "run_times": ["r²SCAN relaxation of the perfect supercell, in our DFT code (108 atoms): 90 s on 16 vCPUs (Intel Xeon).", "r²SCAN single points at the full cutoff, on the fine mesh with a search for lower electronic states, and on the coarse mesh, in our DFT code, 7 runs (107 to 108 atoms): 48 to 69 s each on one H100.", "single points in PBEsol, RPBE, optB86b-vdW, in our DFT code, 4 runs (107 to 108 atoms): 10 to 29 s each on one H100.", "relaxations of a reference crystal or molecule in each functional, in our DFT code, 8 runs (1 to 8 atoms): 6 to 31 s each on 8 vCPUs (AMD EPYC, AMD EPYC 9755).", "a search for forms and paths with the learned potential PET-OMat-S 1.0, which only proposes structures (107 atoms): 469 s on 8 vCPUs (AMD EPYC).", "a stretch of the search for the lowest path, which is many r²SCAN relaxations and elastic bands, in our DFT code (107 atoms): 55 s on one H100.", "a search for single sites' forms with the learned potential PET-OMat-S 1.0, which only proposes structures, 2 runs (107 to 108 atoms): 55 to 286 s each on 4 vCPUs (AMD EPYC, Intel Xeon).", "r²SCAN relaxations of one site, in our DFT code, 2 runs (107 to 108 atoms): 37 to 97 s each on 8 vCPUs (AMD EPYC, AMD EPYC 9755)."]}